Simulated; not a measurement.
{"formula": "C10H10F6N2PPd", "space_group": "P-1", "property": "electric field gradients and quadrupole couplings", "method": {"name": "r²SCAN+rVV10", "program": "dft", "known_error": "In our tests on 74 crystals, 83 quadrupole couplings of various elements lay typically 10% from the measured ones, and within 25% four times in five, though small ones can be far off."}, "notes": ["The gradients are for atoms at rest. Vzz is the tensor's principal value of largest size. A coupling is the size of eQVzz/h, for the isotope's tabulated quadrupole moment Q (Stone, IAEA, INDC(NDS)-0833, 2021). A site's number counts its element's sites in the structure's order.", "Our tests had no ²H, and no ¹⁴N in a molecule. Where water or a CH₃, NH₃ or NH₄ group turns, a measured coupling is an average, and can be far smaller."], "caution": "Some of these results are doubtful; see the notes after them.", "values": {"sites": {"N1": {"Vzz_1e21_V_per_m2": -4.48, "asymmetry": 0.08, "Vzz_axis": "towards a neighbouring C", "isotope": "14N", "quadrupole_coupling_size_MHz": 2.21, "highest_NQR_line_MHz": 1.7}, "N2": {"Vzz_1e21_V_per_m2": -5.13, "asymmetry": 0.34, "Vzz_axis": "at 90° to the line to its nearest atom, an H", "isotope": "14N", "quadrupole_coupling_size_MHz": 2.53, "highest_NQR_line_MHz": 2.12}, "H1": {"Vzz_1e21_V_per_m2": 2.79, "asymmetry": 0.05, "isotope": "2H", "quadrupole_coupling_size_MHz": 0.193, "highest_NQR_line_MHz": 0.147}, "H2": {"Vzz_1e21_V_per_m2": 3.04, "asymmetry": 0.06, "isotope": "2H", "quadrupole_coupling_size_MHz": 0.21, "highest_NQR_line_MHz": 0.161}, "H3": {"Vzz_1e21_V_per_m2": 2.77, "asymmetry": 0.04, "isotope": "2H", "quadrupole_coupling_size_MHz": 0.192, "highest_NQR_line_MHz": 0.146}, "H4": {"Vzz_1e21_V_per_m2": 2.82, "asymmetry": 0.08, "isotope": "2H", "quadrupole_coupling_size_MHz": 0.195, "highest_NQR_line_MHz": 0.15}, "H5": {"Vzz_1e21_V_per_m2": 3.28, "asymmetry": 0.16, "isotope": "2H", "quadrupole_coupling_size_MHz": 0.227, "highest_NQR_line_MHz": 0.179}, "H6": {"Vzz_1e21_V_per_m2": 2.7, "asymmetry": 0.03, "isotope": "2H", "quadrupole_coupling_size_MHz": 0.187, "highest_NQR_line_MHz": 0.142}, "H7": {"Vzz_1e21_V_per_m2": 2.83, "asymmetry": 0.04, "isotope": "2H", "quadrupole_coupling_size_MHz": 0.196, "highest_NQR_line_MHz": 0.148}, "H8": {"Vzz_1e21_V_per_m2": 2.73, "asymmetry": 0.03, "isotope": "2H", "quadrupole_coupling_size_MHz": 0.189, "highest_NQR_line_MHz": 0.143}, "H9": {"Vzz_1e21_V_per_m2": 2.87, "asymmetry": 0.08, "isotope": "2H", "quadrupole_coupling_size_MHz": 0.198, "highest_NQR_line_MHz": 0.153}, "H10": {"Vzz_1e21_V_per_m2": 2.85, "asymmetry": 0.06, "isotope": "2H", "quadrupole_coupling_size_MHz": 0.197, "highest_NQR_line_MHz": 0.151}, "Pd": {"Vzz_1e21_V_per_m2": null}, "C1": {"Vzz_1e21_V_per_m2": -3.96, "asymmetry": 0.01}, "C2": {"Vzz_1e21_V_per_m2": 3.5, "asymmetry": 0.19}, "C3": {"Vzz_1e21_V_per_m2": 1.25, "asymmetry": 0.38}, "C4": {"Vzz_1e21_V_per_m2": 2.22, "asymmetry": 0.17}, "C5": {"Vzz_1e21_V_per_m2": 2.81, "asymmetry": 0.22}, "C6": {"Vzz_1e21_V_per_m2": 3.36, "asymmetry": 0.31}, "C7": {"Vzz_1e21_V_per_m2": 2.24, "asymmetry": 0.08}, "C8": {"Vzz_1e21_V_per_m2": -2.24, "asymmetry": 0.11}, "C9": {"Vzz_1e21_V_per_m2": -2.82, "asymmetry": 0.19}, "C10": {"Vzz_1e21_V_per_m2": 3.33, "asymmetry": 0.23}, "P": {"Vzz_1e21_V_per_m2": 0.73, "asymmetry": 0.52}, "F1": {"Vzz_1e21_V_per_m2": 19.0, "asymmetry": 0.04}, "F2": {"Vzz_1e21_V_per_m2": 18.9, "asymmetry": 0.09}, "F3": {"Vzz_1e21_V_per_m2": 19.2, "asymmetry": 0.05}, "F4": {"Vzz_1e21_V_per_m2": 19.3, "asymmetry": 0.03}, "F5": {"Vzz_1e21_V_per_m2": 19.2, "asymmetry": 0.01}, "F6": {"Vzz_1e21_V_per_m2": 18.7, "asymmetry": 0.03}}}, "structure": {"cell": {"a": 7.653, "b": 8.9, "c": 9.695, "alpha": 104.08, "beta": 102.95, "gamma": 104.38}, "sites": [["N", "2i", 0.0353, 0.4008, 0.3255], ["N", "2i", 0.3995, 0.0259, 0.2637], ["H", "2i", 0.1205, 0.1385, 0.3573], ["H", "2i", 0.157, 0.8886, 0.5441], ["H", "2i", 0.2237, 0.6636, 0.2862], ["H", "2i", 0.1978, 0.3284, 0.6189], ["H", "2i", 0.2809, 0.9647, 0.1758], ["H", "2i", 0.3141, 0.5927, 0.9084], ["H", "2i", 0.3531, 0.8006, 0.9164], ["H", "2i", 0.4049, 0.667, 0.7745], ["H", "2i", 0.4073, 0.0864, 0.8094], ["H", "2i", 0.4718, 0.5613, 0.2135], ["Pd", "2i", 0.3233, 0.4613, 0.4289], ["C", "2i", 0.1181, 0.6338, 0.7483], ["C", "2i", 0.2656, 0.1965, 0.4287], ["C", "2i", 0.3028, 0.8957, 0.5863], ["C", "2i", 0.3089, 0.6754, 0.842], ["C", "2i", 0.3105, 0.3071, 0.5742], ["C", "2i", 0.3567, 0.6891, 0.3699], ["C", "2i", 0.4033, 0.8066, 0.5131], ["C", "2i", 0.4096, 0.141, 0.3896], ["C", "2i", 0.4287, 0.9976, 0.7226], ["C", "2i", 0.5007, 0.6346, 0.3278], ["P", "2i", 0.1327, 0.2509, 0.9493], ["F", "2i", 0.0394, 0.2807, 0.7946], ["F", "2i", 0.0763, 0.8057, 0.0293], ["F", "2i", 0.1017, 0.0641, 0.8564], ["F", "2i", 0.1614, 0.4371, 1.04], ["F", "2i", 0.2249, 0.2198, 0.1019], ["F", "2i", 0.3403, 0.3085, 0.9273]], "relaxed_in": "r²SCAN+rVV10", "starting_structure": "a measured one from the Crystallography Open Database"}, "ground_state": {"method": "r²SCAN+rVV10", "program": "dft", "energy_above_hull_meV_per_atom": 195, "magnetic_order": "none"}, "notes_on_the_results": {"notes": ["In 10²¹ V/m², Vzz comes out as −6.6 (asymmetry 0.90) at Pd. That isn't given as a value, since it's what is left of large parts that cancel, on which our codes have disagreed.", "By Löwdin's projections, N1's p orbital along the axis of Vzz holds 1.44 electrons, and the two across it 1.19 each on average; N2's p orbital along the axis of Vzz holds 1.51 electrons, and the two across it 1.25 each on average. These counts move charge from anions to cations, so they compare only between sites with like neighbours, and to about 0.03 electron. In our tests such counts followed large changes of a gradient, but not always those of about 10%.", "Where the asymmetry is near 1, Vzz's sign and axis say little.", "The remaining notes are on the crystal's structure and ground state.", "The crystal's relaxation moved far from the starting structure.", "Its volume ends 6% smaller than in the measured structure from which it began. The calculation leaves out thermal and zero-point expansion.", "In our tests on crystals of molecules, so narrow a gap in r²SCAN+rVV10 was typically 25 to 40% narrower than HSE06's."]}, "run_times": {"this_property": ["r²SCAN+rVV10 single point with electric field gradients (60 atoms, 80 k-points): 29 s on 16 vCPUs (AMD EPYC).", "r²SCAN+rVV10 single point (60 atoms, 80 k-points): 69 s on 16 vCPUs (Intel Xeon).", "Together these used 26 vCPU-minutes."]}}